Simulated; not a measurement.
{"formula": "Cr2Co3Ir3", "space_group": "Amm2", "property": "magnetocrystalline anisotropy and orbital moments", "method": {"name": "r²SCAN with spin–orbit coupling, in the projected form, by second variation, summed by tetrahedra, without the spins' canting", "program": "dft", "known_error": "On 20 ferromagnetic metals in our tests, given their measured structures and orders, it had the measured easy direction for 16 and the anisotropy constant within a factor of two for 10, but another order can reverse its sign. r²SCAN has no unique form for spins that can tilt. On 60 random magnets with small cells, in the DFT code but with smearing, older PAW data and coarser k-meshes, the spin–orbit part in its multicollinear form, which we trust less, differed from the projected form's by a median of 21%, and had the other sign for 6."}, "notes": ["With so heavy an element, second variation can be a third off a self-consistent result.", "The anisotropy is for 0 K, and includes the dipolar energy. We haven't tested the orbital moments against measurements.", "The remaining notes are on the crystal's structure and ground state.", "r²SCAN puts the magnetic metals Cr, Fe and Co too low in energy beside many of their compounds, so one that has been made can seem unstable, most of all where that element is among its competing phases.", "r²SCAN can give a metal moments that are too large, or that the real one lacks, and can choose the wrong order."], "structure": {"cell": {"a": 4.248, "b": 5.342, "c": 9.008}, "sites": [["Cr", "2a", 0, 0, 0], ["Cr", "2b", 0.5, 0, 0.3262], ["Co", "2a", 0, 0, 0.4981], ["Co", "4e", 0.5, 0.2358, 0.5783], ["Ir", "2b", 0.5, 0, 0.8352], ["Ir", "4d", 0, 0.2502, 0.2439]], "relaxed_in": "r²SCAN", "starting_structure": "a calculated one from the Open Quantum Materials Database"}, "values": {"anisotropy_constant_MJ_per_m3": 7.75, "anisotropy_energy_meV_per_magnetic_atom": 0.99, "easy_axis": "a", "hard_axis": "b", "direction_is_clear_of_the_k_point_error": true, "spin_magnetisation_T": 0.14, "orbital_moments_μB": {"spins along a": {"Cr1": 0.024, "Cr2": 0.019, "Co1": 0.085, "Co2": 0.093, "Ir1": 0.098, "Ir2": 0.097}, "spins along c": {"Cr1": 0.008, "Cr2": 0.065, "Co1": 0.082, "Co2": 0.097, "Ir1": 0.094, "Ir2": 0.106}}}, "ground_state": {"method": "r²SCAN", "program": "dft", "energy_above_hull_meV_per_atom": 89, "magnetic_order": "ferrimagnetic"}, "notes_on_the_results": {"notes": ["In the calculated order, spins are parallel out to 2.57 Å, and opposed in all of the Co2–Cr2 pairs at 2.60 Å and in all of the Co1–Cr2 pairs at 2.63 Å. An element's sites are numbered as they come in the structure. The real crystal's pattern can be another.", "Spin–orbit coupling is added to the collinear state by second variation. In r²SCAN the spin moments within atomic spheres are Cr1 −2.66, Cr2 −2.67, Co1 1.89, Co2 1.91, Ir1 0.51, Ir2 0.51 μB. The magnetic atoms are taken to be those of Cr1, Cr2, Co1 and Co2.", "The easiest direction is a. Spins along c cost 0.99 meV per magnetic atom more, and along b, the hardest, 1.14. The barrier between the first two is K = 7.75 MJ/m³, to within about 0.35 from the k-points and how they are summed.", "In meV per magnetic atom, the energy along c less that along a is made of +0.89 from spin–orbit coupling in second variation with smearing, +0.09 from removing the smearing and +0.01 from the dipolar fields between the atoms (without a sample's shape). Half the change in each element's spin–orbit energy is Cr +0.04, Co +0.11, Ir +0.66. That splits what two elements cause together equally between them, and would add up to the first part if second order were exact.", "Orbital moments are means over a site's atoms, projected on orthogonalised (Löwdin) atomic orbitals, in second variation, and positive where parallel to the atom's spin.", "The anisotropy field 2|K|/M would be 135.7 T and the hardness 21.75, but no field, magnetic hardness or energy product is given as a value where μ₀M is under 0.2 T.", "The dipolar part is summed over the spin density of the run without spin–orbit coupling. It leaves out each atom's field on itself, taking an atom to be all the points that lie nearest to it.", "In its projected form, r²SCAN sees the spin density only along the direction that is being tested, so a tilt of the spins away from that direction has no exchange field. Symmetry lets the spins cant when they lie along some of these directions. The projected form leaves out the energy of that canting, which can exceed the whole anisotropy, and reverse its sign.", "The finest k-mesh has 11,907 points. The directions' energies are summed on it by tetrahedra, which have no smearing but converge more slowly with the k-mesh. The density, the spin and orbital moments and the elements' shares have a Gaussian smearing of 0.1 eV. The PAW data and the cutoff, of 627 eV, are the defaults of the DFT code."]}, "run_times": {"this_property": ["r²SCAN single point (8 atoms, 441 k-points, spin-polarised): 59 s on 4 vCPUs (Intel Xeon).", "NumPy and SciPy, dipolar sum over the spin density: 4 s on 4 vCPUs (Intel Xeon).", "r²SCAN single point with force-theorem magnetic anisotropy, continued from the converged state, 2 runs (8 atoms, 441 k-points, spin-polarised): 8.7 min (3,528-point k-mesh for the non-self-consistent bands) and 21 min (11,907-point k-mesh for the non-self-consistent bands) on 4 vCPUs (Intel Xeon).", "Together these used 2.0 vCPU-hours."]}}